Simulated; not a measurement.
{"formula": "CuFe2Rh3S8", "space_group": "R3m", "property": "band gap", "method": {"name": "HSE06, without phonons or spin–orbit coupling", "program": "dft", "known_error": "In our tests on 44 magnetic insulators of 3d metals, HSE06 missed the measured gap, mostly an edge of absorption, by 0.7 eV on average, and was usually too wide."}, "notes": ["The least direct gap is taken within one spin.", "HSE06 can open a false gap in a magnetic chalcogenide, pnictide or intermetallic compound of V, Cr, Fe, Co or Ni that is really a metal, or make a real gap far too wide: in one of our tests three times the measured one.", "Coordinates of k are in the reciprocal axes of the conventional cell.", "The remaining notes are on the crystal's structure and ground state.", "r²SCAN's large moments can open a gap in a chalcogenide or pnictide of Fe, Co or Ni that is really a metal, as FeSe is, though a real gap may also be over twice as wide.", "r²SCAN can choose the wrong magnetic order, or give one to a crystal that really has none."], "caution": "The crystal's structure or ground state is in some doubt; see the notes after the results.", "values": {"band_gap_eV": 0.73, "gap_type": "indirect", "valence_top_at": "Γ", "conduction_bottom_at": "zone-boundary point k = (0, 0.5, 1)", "least_direct_gap_eV": 1.08, "least_direct_gap_at": "zone-boundary point k = (0, 0.5, 1)"}, "structure": {"cell": {"a": 7.048, "c": 16.638}, "sites": [["Cu", "3a", 0, 0, 0], ["Fe", "3a", 0, 0, 0.2424], ["Fe", "3a", 0, 0, 0.6398], ["Rh", "9b", 0.168, 0.832, 0.4563], ["S", "3a", 0, 0, 0.3821], ["S", "3a", 0, 0, 0.8636], ["S", "9b", 0.1601, 0.8399, 0.7129], ["S", "9b", 0.1785, 0.8215, 0.205]], "relaxed_in": "r²SCAN", "starting_structure": "a calculated one from the Alexandria database"}, "ground_state": {"method": "r²SCAN", "program": "dft", "energy_above_hull_meV_per_atom": 11, "band_gap_eV": 0.33, "magnetic_order": "ferrimagnetic"}, "notes_on_the_results": {"notes": ["Both edges belong to the spin of the negative moments.", "The remaining notes are on the crystal's structure and ground state.", "The crystal's relaxation moved far from the starting structure."]}, "run_times": {"this_property": ["HSE06 single point with band energies (14 atoms, 3×3×3 k-mesh, bands at 9 k-points, spin-polarised): 67 s on 16 vCPUs (AMD EPYC).", "PBEsol+U single point, 4 runs (14 atoms, 16 k-points, spin-polarised): 16 s to 2.9 min each on 4 vCPUs (AMD EPYC), summing to 5.0 min.", "PBEsol+U search for the lowest filling of the orbitals (14 atoms, 16 k-points, spin-polarised, light settings): 70 s on 4 vCPUs (AMD EPYC).", "PBEsol+U single point, 3 runs (14 atoms, 16 k-points, spin-polarised): 16 to 61 s each on 4 vCPUs (AMD EPYC), summing to 97 s.", "HSE06 single point with band energies (14 atoms, 3×3×3 k-mesh, bands at 9 k-points, spin-polarised): 5.8 min on 16 vCPUs (AMD EPYC).", "Together these used 2.4 vCPU-hours."]}}